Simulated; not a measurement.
{"material": "amorphous Ge₃₆Se₃₅Te₂₉", "family": "selector and phase-change alloys", "design": {"base": "Ge", "second": "Te", "second_percent": 29, "third": "Se", "third_percent": 35, "fourth": null, "fourth_percent": 0}, "nominal_atomic_percent": {"Ge": 36.0, "Se": 35.0, "Te": 29.0}, "method": "A learned potential (a NEP) cooled 6 melts of about 100 atoms (starting temperature 1200 K) at 0.7 K/ps, under 0.3 GPa, and another, PET-MAD, annealed them. r²SCAN+rVV10 then relaxed each glass's atoms and volume at 0 K. The melts were cooled under a load, which was chosen to bring six trial glasses near their measured densities. So fast a quench leaves more disorder than a real glass has, and the composition may really crystallise or unmix. VASP then calculated the cells in r²SCAN+rVV10 at one k-point, without spin. A cell counts as relaxed if no force is over 0.15 eV/Å. A learned potential proposes how the ions follow a strain or a field, and directions in which it slides are pinned. That can leave one cell's modulus a fifth too high. The moduli are Voigt's averages, an upper bound. Neighbours are counted within 0.4 Å of the sum of their covalent radii but not across four-membered rings, and their means are over the atoms. The mean bond length averages each kind of bond's median. The formation energy is from the elements' crystals and molecules, whose runs had their own cutoff and k-meshes, with no correction. The electrons' responses are plain r²SCAN's. The spectrum is of independent electrons on a finer mesh, with the empty bands raised by HSE06's shift. Tauc's line is fitted where α is 100,000 to 400,000 per cm. The index is at 1550 nm, from that spectrum alone. The index leaves out the defects' absorption, below the Tauc gap or under 0.25 eV in r²SCAN. A nearly gapless cell's index can be a fifth from the others'.", "check_against_measurements": {"summary": "Against measurements on chalcogenide films and glasses, this method's mean error, and its root-mean-square error in a change, were: density 3% low and 4% (32 cases, and 1 with no value); Young's modulus 14% low and 20% (32 cases); index 7% high and 11% (18 cases); dielectric constant κ 4% high and 24% (8 cases, and 2 with no value); Tauc gap 22% low and 29% (27 cases). Over amorphous materials of all sorts, they were 1% high and 2% for 50 bond lengths, and 1% high and 13% for 53 coordination numbers. Between like materials the Tauc gap did no better than predicting no change. There were too few cases to judge dielectric constant κ. No formation energy or thermal conductivity was compared.", "properties": {"density": {"bar": "met", "least_change_taken_as_resolved": "10%"}, "Young's modulus": {"bar": "missed, with an error in a change of 20%, against a bar of 13% and 44% for predicting no change", "least_change_taken_as_resolved": "22%"}, "refractive index": {"bar": "missed, with an error in a change of 11%, against a bar of 3.5% and 22% for predicting no change", "least_change_taken_as_resolved": "13%"}, "mean bond length": {"bar": "missed, with an error in a change of 2.7% among films, against a bar of 2% and 22% for predicting no change", "least_change_taken_as_resolved": "4%"}, "mean coordination number": {"bar": "missed, with an error in a change of 13% (15% among films), against a bar of 10% and 69% for predicting no change", "least_change_taken_as_resolved": "17%"}}, "failed": {"Tauc gap, between like materials": "an error in a change of 29%, against a bar of 9% and 24% for predicting no change"}}, "remarks": ["Tauc's line is fitted to the cells' mean r²SCAN spectrum of independent electrons, raised by that much, where α is 100,000 to 400,000 cm⁻¹."], "density_g_per_cm3": {"mean": 4.865, "standard_error": 0.025, "cells": 6}, "youngs_modulus_gpa": {"mean": 21.363, "standard_error": 1.134, "cells": 6}, "refractive_index": {"mean": 3.388, "standard_error": 0.084, "cells": 4}, "static_dielectric_constant": {"mean": 16.469, "standard_error": 0.987, "cells": 4}, "tauc_gap_ev": {"mean": 0.81, "standard_error": 0.026, "cells": 4}, "mean_coordination": {"mean": 2.713, "standard_error": 0.004, "cells": 6}, "mean_bond_length_angstrom": {"mean": 2.508, "standard_error": 0.003, "cells": 6}, "formation_energy_ev_per_atom": {"mean": -0.082, "standard_error": 0.003, "cells": 6}, "reuss_lower_bound_on_youngs_modulus_gpa": 19.39, "neighbours": {"Ge": {"Ge": {"number": 0.324, "median_distance_angstrom": 2.51}, "Se": {"number": 2.009, "median_distance_angstrom": 2.396}, "Te": {"number": 1.417, "median_distance_angstrom": 2.633}}, "Se": {"Ge": {"number": 2.067, "median_distance_angstrom": 2.396}, "Te": {"number": 0.033, "median_distance_angstrom": 2.584}}, "Te": {"Ge": {"number": 1.759, "median_distance_angstrom": 2.633}, "Se": {"number": 0.04, "median_distance_angstrom": 2.584}, "Te": {"number": 0.368, "median_distance_angstrom": 2.799}}}, "spectrum": {"note": "Near and below the gap it includes the defect states that so fast a quench leaves.", "photon_energy_ev": [0.3, 0.8, 1.3, 1.8, 2.3, 2.8, 3.3, 3.8], "epsilon_2": [0.0, 0.256, 2.579, 5.473, 7.479, 8.274, 8.484, 8.877]}, "notes_on_the_results": {"remarks": ["HSE06's highest filled and lowest empty levels at Γ, which may be a defect's, lie 0.79, 1.28, 0.76, 0.92 eV apart in the cells. It puts the six levels on each side of the gap 0.40 eV further apart, on average, than r²SCAN does.", "The cells' own indices are 3.412, 3.133, 3.518, 3.474, and those cells' mean density is 4.849 g/cm³."]}, "run_times": ["melt and quench on a learned NEP in LAMMPS, and an anneal on PET-MAD-S 1.6, 6 runs (100 atoms): 659 to 703 s each on 4 vCPUs (Intel Xeon).", "r²SCAN+rVV10 relaxation in VASP, 6 runs (100 atoms): 804 to 2,987 s each on 16 vCPUs (AMD EPYC, Intel Xeon).", "r²SCAN response to a field in VASP, 4 runs (100 atoms): 1,611 to 4,691 s each on 16 vCPUs (AMD EPYC, Intel Xeon).", "r²SCAN+rVV10 force constants in VASP, 4 runs (100 atoms): 386 to 636 s each on 16 vCPUs (AMD EPYC, Intel Xeon).", "r²SCAN+rVV10 elastic constants in VASP, 6 runs (100 atoms): 701 to 976 s each on 16 vCPUs (AMD EPYC, Intel Xeon).", "HSE06 levels in VASP, 4 runs (100 atoms): 184 to 280 s each on 16 vCPUs (AMD EPYC, Intel Xeon).", "r²SCAN optical spectrum in VASP, 4 runs (100 atoms): 432 to 560 s each on 16 vCPUs (AMD EPYC, Intel Xeon)."]}